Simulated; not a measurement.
{"formula": "C9H13NO6", "space_group": "P2_1", "property": "effective masses", "method": {"name": "r²SCAN+rVV10 without spin–orbit coupling or phonons, as the bare bands' conductivity masses, averaged over each edge's carriers at 300 K", "program": "The DFT code and BoltzTraP2 26.3.1"}, "notes": ["A carrier's mass is the harmonic mean over directions.", "The distance to the next band is the least at one k-point, among the states within 0.1 eV of the edge.", "A density-of-states mass gives the effective density of states at 300 K, and can lie under the conductivity mass where a band isn't parabolic.", "Values are capped at 50 mₑ. A heavier mass is only rough, and the interpolation's noise can make it far too light.", "Coordinates of k are in the reciprocal axes of the conventional cell.", "The remaining notes are on the crystal's structure and ground state.", "In a crystal of molecules, the gap in r²SCAN+rVV10 was typically 35 to 45% narrower than by G₀W₀ in our tests."], "caution": "Some of these results are doubtful; see the notes after them.", "values": {"electron_mass_mₑ": "over 50", "electron_masses_by_direction_mₑ": {"along b": "over 50", "at 13° from the normal to the bc plane": "over 50", "at 13° from c": "over 50"}, "electron_density_of_states_mass_mₑ": 27, "effective_density_of_conduction_states_at_300_K_per_cm3": 3.5e+21, "conduction_bottom_at": "Γ", "distance_to_the_next_conduction_band_eV": 0.0, "hole_mass_mₑ": 7.7, "hole_masses_by_direction_mₑ": {"along b": 2.7, "along c": "over 50", "normal to the bc plane": "over 50"}, "hole_density_of_states_mass_mₑ": 12, "effective_density_of_valence_states_at_300_K_per_cm3": 1e+21, "valence_top_at": "zone-boundary point k = (0, 0, 0.5)", "distance_to_the_next_valence_band_eV": 0.0}, "structure": {"cell": {"a": 6.656, "b": 11.139, "c": 6.777, "beta": 95.75}, "sites": [["C", "2a", 0.0127, 0, 0.1349], ["C", "2a", 0.0182, 0.6147, 0.741], ["C", "2a", 0.0281, 0.7229, 0.8759], ["C", "2a", 0.1741, 0.5639, 0.4469], ["C", "2a", 0.3014, 0.4863, 0.7498], ["C", "2a", 0.2954, 0.9134, 0.5695], ["C", "2a", 0.3893, 0.2858, 0.5902], ["C", "2a", 0.3976, 0.421, 0.5811], ["C", "2a", 0.444, 0.5174, 0.9296], ["H", "2a", 0.0157, 0.5179, 0.0239], ["H", "2a", 0.1068, 0.127, 0.374], ["H", "2a", 0.1495, 0.307, 0.9674], ["H", "2a", 0.1609, 0.9606, 0.1686], ["H", "2a", 0.1955, 0.9823, 0.6181], ["H", "2a", 0.237, 0.2559, 0.6101], ["H", "2a", 0.2077, 0.838, 0.5029], ["H", "2a", 0.3922, 0.8822, 0.6981], ["H", "2a", 0.3598, 0.5544, 0.0456], ["H", "2a", 0.4362, 0.2465, 0.4548], ["H", "2a", 0.4923, 0.2551, 0.716], ["H", "2a", 0.4461, 0.0838, 0.1079], ["H", "2a", 0.5231, 0.4366, 0.9854], ["O", "2a", 0.0728, 0.6219, 0.3234], ["O", "2a", 0.133, 0.4162, 0.8032], ["O", "2a", 0.1554, 0.2425, 0.0696], ["O", "2a", 0.1785, 0.7794, 0.931], ["O", "2a", 0.2734, 0.4632, 0.4037], ["O", "2a", 0.4108, 0.9684, 0.4255], ["N", "2a", 0.2024, 0.5887, 0.6488]], "relaxed_in": "r²SCAN+rVV10", "starting_structure": "a measured one from the Crystallography Open Database"}, "ground_state": {"method": "r²SCAN+rVV10", "program": "dft", "energy_above_hull_meV_per_atom": 215, "magnetic_order": "none"}, "notes_on_the_results": {"notes": ["Electrons, whose edge lies at Γ: 97 mₑ along b, 120 at 13° from the normal to the bc plane and 230 at 13° from c, with a harmonic mean of 130. Their density-of-states mass, with all bands and valleys, is 27.0 mₑ. At the edge's own wavevector, the next band lies 0.05 eV higher. Among the states within 0.1 eV of the edge, that vertical distance falls to zero.", "Holes, whose edge lies at the zone-boundary point k = (0, 0, 0.5): 2.69 mₑ along b, 64 along c and 210 normal to the bc plane, with a harmonic mean of 7.67. Their density-of-states mass, with all bands and valleys, is 11.9 mₑ. At the edge's own wavevector, the next band lies 0.24 eV lower. Among the states within 0.1 eV of the edge, that vertical distance falls to zero.", "A check of the slopes at some points suggests that the interpolation makes the electrons about 7% too light.", "The remaining notes are on the crystal's structure and ground state.", "Its volume ends 7% smaller than in the measured structure from which it began. The calculation leaves out thermal and zero-point expansion."], "on_the_method": {"known_error": "We have no test on crystals of molecules or on bands as narrow as its electrons' and holes', whose masses depend strongly on the functional, and whose real carriers often hop as small polarons."}}, "run_times": {"this_property": ["r²SCAN+rVV10 single point with band energies, 6 runs (58 atoms, 18 k-points): from 14 s (bands at 1 k-point) to 2.8 min (bands at 320 k-points) on 16 vCPUs, summing to 6.8 min.", "BoltzTraP2, band interpolation and Boltzmann transport (58 atoms, 9 bands, 513 irreducible k-points): 4 s on 4 vCPUs (AMD EPYC).", "Together these used 1.8 vCPU-hours."]}}